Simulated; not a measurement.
{"formula": "LiMg2RuH7", "space_group": "P6_3/mmc", "property": "point defect", "of": {"defect": "Cu on Mg's site"}, "method": {"name": "r²SCAN supercell at one k-point, searched from several starting structures in PBEsol, corrected for its size, and set against HSE06's band edges", "program": "VASP 6.6.1, with our DFT code for the band edges and the permittivity, and pydefect 0.10.1 for the correction", "known_error": "Twenty-nine levels of Ti to Cu, nearly all in tetrahedral semiconductors, were 0.2 eV from measured ones on average, but both in gaps of over 3.5 eV were 0.8 too high; formation energies were 0.5 eV off for Schottky and Frenkel pairs, nearly all in halides, and a like calculation of neutral oxygen vacancies was 0.8 eV off."}, "notes": ["Charges from +3 to −3 were calculated, in a supercell of 88 atoms whose images lie 9.4 Å apart. There, at one mean-value k-point, away from Γ, VASP relaxed 27 defect structures with PBEsol, and then, with r²SCAN, the best at each charge that the defect held. A relaxation stops, often at its first step in the second functional, once it is predicted to gain under 4 meV more in the first or 8 meV in the second, and that gain is counted. One that runs out of steps may have up to 50 meV left. The size correction (after Kumagai and Oba) uses a static permittivity of 6 to 22 by axis.", "Where Cu has a partly filled d or f shell, its levels are less sure, since r²SCAN misplaces such a shell.", "The remaining notes are on the crystal's structure and ground state.", "The gap in r²SCAN is typically 20 to 30% too narrow, by our tests."], "caution": "Some of these results are doubtful; see the notes after them.", "values": {"host_band_gap_eV": 4.54, "stable_charges": [3, 1, -1], "further_charges_may_be_stable": true, "transition_levels": [{"charges": "+3/+1", "above_valence_band_eV": 1.15, "below_conduction_band_eV": 3.4}, {"charges": "+1/-1", "above_valence_band_eV": 2.52, "below_conduction_band_eV": 2.02}], "formation_energy_with_fermi_level_at_valence_band_top_eV": {"+3": -2.21, "+2": -0.94, "+1": 0.08, "0": 3.42, "-1": 5.13, "-3": 14.51}, "formation_energy_with_fermi_level_in_mid_gap_eV": 2.35, "growth_for_these_energies": {"chemical_potentials_from_elements_at_0_K_eV": {"Cu": -0.13, "Mg": -0.12}, "in_equilibrium_with": ["solid LiH from the Materials Project", "solid MgCu₂ from the Materials Project", "solid Li₄RuH₆ from the Materials Project", "solid Mg₂RuH₄ from the Materials Project"]}, "capture_of_a_carrier": {"charge_before": 3, "captures": "electron", "zero_phonon_line_eV": 3.28, "relaxation_energy_eV": 1.48, "mean_phonon_energy_meV": 64, "huang_rhys_factor": null, "classical_barrier_to_nonradiative_capture_eV": 0.55, "emission_peak_if_radiative_eV": 1.8, "emission_width_at_300_K_eV": 0.79}}, "structure": {"cell": {"a": 4.676, "c": 10.605}, "sites": [["Li", "2b", 0, 0, 0.25], ["Mg", "4f", "1/3", "2/3", 0.0755], ["Ru", "2a", 0, 0, 0], ["H", "2c", "1/3", "2/3", 0.25], ["H", "12k", 0.1658, 0.3316, 0.5951]], "relaxed_in": "r²SCAN", "starting_structure": "a measured one, of the deuterated compound, from the Crystallography Open Database"}, "ground_state": {"method": "r²SCAN", "program": "our DFT code", "energy_above_hull_meV_per_atom": 0, "magnetic_order": "none"}, "notes_on_the_results": {"notes": ["Aligned by the mean electrostatic potential, HSE06's valence-band top lies 0.70 eV below r²SCAN's, and its conduction-band bottom 0.34 eV above r²SCAN's, whose gap is 3.51 eV with the supercell's settings. Unless it is said below, a deep level stays put while those edges move, so its depth changes by that edge's shift.", "The level (+3/+1) takes more than one electron at once (negative U), and there the charge +2 lies 0.12 eV higher. The level (+1/−1) takes more than one electron at once (negative U), and there the charge 0 lies 0.82 eV higher.", "At a charge of −1, it has 3 H at 1.59 to 1.75 Å, where Mg had 1 H at 1.85 Å, and lies 0.9 Å off the site. At a charge of +1, it has 4 H at 1.70 to 1.79 Å, where Mg had 1 H at 1.85 Å, and lies 1.0 Å off the site, and one H atom has moved 2.3 Å off its site. At a charge of +3, it has 4 H at 1.71 to 2.04 Å, where Mg had 1 H at 1.85 Å, and lies 0.5 Å off the site, and one H atom has moved 2.7 Å off its site.", "At a charge of −3 it or the atoms near it can rearrange, but the best such structure that was found misses being stable by 0.30 eV where it comes nearest: it has 3 H at 1.61 to 1.67 Å, where Mg had 1 H at 1.85 Å, and lies 1.6 Å off the site.", "By these energies the crystal can't form from H₂ at 1000 K and 1 bar (−0.71 eV for H), so the growth that needs the least of that gas is taken, whether or not it is the best.", "At a charge of +3 the defect can capture an electron from the conduction-band bottom, which frees 3.28 eV. The atoms then move, by 9.0 amu^½ Å in mass-weighted distance, and give 1.48 eV to phonons, so the emission peaks at 1.80 eV. Of that relaxation, 0.43 eV is the correction for the cell's size, mostly for the ions' polarisation beyond it. The motion and its forces are only those within the cell. By the forces that set off that motion, the phonons' mean energy is 64 meV, and so the Huang–Rhys factor is 23. That makes the band 0.72 eV wide at half its height in the cold, and 0.79 eV at 300 K. The two states' parabolas cross 0.55 eV up, which is the classical barrier to capture without light. Any error in HSE06's gap passes into these energies. This capture is at the level (+3/+2), 1.27 eV above the valence-band top and 3.28 eV below the conduction-band bottom. That isn't among the levels above, since the state at a charge of +2 misses being stable by 0.12 eV where it comes nearest. In that state, with one unpaired electron and 84% of the atoms' spin on two Ru and one Cu, it has 4 H at 1.72 to 1.91 Å, where Mg had 1 H at 1.85 Å, and lies 0.9 Å off the site, and one H atom has moved 2.3 Å off its site. Stiff modes rule the phonons' mean energy, and far softer ones the atoms' motion, so that Huang–Rhys factor can't be trusted. This isn't the light of a transition within Cu's own d or f shells, which wasn't calculated. In our tests in GaN, this method's emission peaks were 0.15 to 0.9 eV too low.", "With the Fermi level less than 0.74 eV above the valence-band top its energy is below zero, so it would form until it had pushed the Fermi level back.", "No charge more positive than +3 was calculated, though it may reach one, so a level may be missing, and the formation energy too high. Each charge's spin was chosen at a k-point that splits degenerate levels, and in PBEsol unless another came close there, so a higher one may be the true one. Only the nearest neighbours are listed, so longer bonds may be left out. In such a compound of Ru, HSE06's gap may be too wide as well as too narrow, and the levels' depths err with it. The edges' error also passes into the formation energies of charged states, and of those with a shallow or localised carrier."]}, "run_times": {"this_property": ["Our DFT code, r²SCAN single point (22 atoms, 75 k-points): 7 s on 4 vCPUs (Intel Xeon).", "Our DFT code, HSE06 single point with band energies (22 atoms, 32 k-points, bands at 1 k-point): 15 s on 16 vCPUs (Intel Xeon).", "Our DFT code, r²SCAN single point with band energies (22 atoms, 108 k-points, bands at 4 k-points): 9 s on 4 vCPUs (Intel Xeon).", "Our DFT code, r²SCAN DFPT Γ-point phonons, permittivity and Born charges with their ground state (22 atoms, 75 k-points, further k-points of its own for the field's response): 27 s on 16 vCPUs (AMD EPYC).", "pydefect, finite-size charge corrections, 30 runs: 2 to 4 s each on 4 vCPUs, summing to 98 s.", "Its runs, timed or not, include those on the perfect crystal, and any on an element, but not those behind its hull of competing phases."]}}